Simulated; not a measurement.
{"series": "Core levels of the products of the adsorption of the compounds MF4 on dried amorphous SiO₂, with strained, exposed Si and 1.4 free OH per nm²", "what_changes": "the central atom M", "about": "These values are gathered from the members' own records, and the series may have further members that aren't given here. A pair of members is compared in the methods that have both. The methods disagree on it if two put it in opposite orders, each by more than any stated margin, and it's otherwise too close to tell if one is within that margin. Signs are counted likewise. A percentage is null where the mean size is within the margin. Agreement between methods doesn't show that they're right.", "quantities": [{"quantity": "shift of the named atom's line from the free molecule's, in eV", "methods_and_checks": ["Plane-wave PAW DFT in VASP 6.6.1, as the difference of total energies with and without a core hole, corrected on a surface for the hole's periodic images. Each functional takes the same structure, which r²SCAN+rVV10 in our DFT code relaxed, mostly from a learned potential's proposal. Each element's binding energies are tied to one measured line, so the functionals' agreement on their size shows little, and it's their changes between members that test them. The runs have a frozen core, and on our test molecules r²SCAN's 2p shifts of Al, Si, P and S were on average 6 to 7% larger than all-electron PySCF's, by up to 0.6 eV, and some metals' were off by as large a share or more. A small shift whose initial- and final-state parts nearly cancel can be off by a larger one. A member with unlike atoms of an element gives the sort that its note names. Unless the quantity names an element, that atom can be of another element from one member to the next, as the one that binds comes first. Outside metals each face has its own zero, its vacuum level, so a change of binding energy between faces includes that of their potentials, and spectra wouldn't show it as it stands. Members can differ in their site and coverage, and their own records have the known errors."], "members": [{"member": "SiF4", "note": "2p3/2 of Si in F3Si, bonded to 3 F, and to O of the surface; counted from free SiF4's Si bonded to 4 F; its sort is unchecked against measurements", "r²SCAN": -1.33, "HSE06": -1.35, "PBEsol": -1.37}, {"member": "HfF4", "note": "4f7/2 of Hf in F2Hf, bonded to 2 F, and to 3 O of the surface; counted from free HfF4's Hf bonded to 4 F; its sort is unchecked against measurements", "r²SCAN": -2.06, "HSE06": -2.09, "PBEsol": -2.09}], "agreement": {"margin": 0.1, "all methods": {"on_each_member's_sign": {"agree": 2, "disagree": 0}, "on_each_pair's_order": {"agree": 1, "disagree": 0}}, "HSE06 against r²SCAN": {"on_each_member's_sign": {"agree": 2, "disagree": 0}, "on_each_pair's_order": {"agree": 1, "disagree": 0}, "mean_difference": -0.025, "mean_absolute_difference_as_percent_of_the_mean_size": 1.5, "mean_absolute_difference_in_changes_between_members_as_percent_of_their_mean_size": 1.4}, "PBEsol against r²SCAN": {"on_each_member's_sign": {"agree": 2, "disagree": 0}, "on_each_pair's_order": {"agree": 1, "disagree": 0}, "mean_difference": -0.035, "mean_absolute_difference_as_percent_of_the_mean_size": 2.1, "mean_absolute_difference_in_changes_between_members_as_percent_of_their_mean_size": 1.4}}}, {"quantity": "F 1s binding energy from the clean face's vacuum level, in eV", "methods_and_checks": ["Plane-wave PAW DFT in VASP 6.6.1, as the difference of total energies with and without a core hole, corrected on a surface for the hole's periodic images. Each functional takes the same structure, which r²SCAN+rVV10 in our DFT code relaxed, mostly from a learned potential's proposal. Each element's binding energies are tied to one measured line, so the functionals' agreement on their size shows little, and it's their changes between members that test them. The runs have a frozen core, and on our test molecules r²SCAN's 2p shifts of Al, Si, P and S were on average 6 to 7% larger than all-electron PySCF's, by up to 0.6 eV, and some metals' were off by as large a share or more. A small shift whose initial- and final-state parts nearly cancel can be off by a larger one. A member with unlike atoms of an element gives the sort that its note names. Unless the quantity names an element, that atom can be of another element from one member to the next, as the one that binds comes first. Outside metals each face has its own zero, its vacuum level, so a change of binding energy between faces includes that of their potentials, and spectra wouldn't show it as it stands. Members can differ in their site and coverage, and their own records have the known errors."], "members": [{"member": "SiF4", "note": "1s of F, bonded to Si of the surface; its sort is unchecked against measurements", "r²SCAN": 692.76, "HSE06": 692.73, "PBEsol": 692.71}, {"member": "HfF4", "note": "1s of F, bonded to Si of the surface; its sort is unchecked against measurements", "r²SCAN": 692.37, "HSE06": 692.33, "PBEsol": 692.33}], "agreement": {"margin": 0.1, "all methods": {"on_each_member's_sign": {"agree": 2, "disagree": 0}, "on_each_pair's_order": {"agree": 1, "disagree": 0}}, "HSE06 against r²SCAN": {"on_each_member's_sign": {"agree": 2, "disagree": 0}, "on_each_pair's_order": {"agree": 1, "disagree": 0}, "mean_difference": -0.035, "mean_absolute_difference_as_percent_of_the_mean_size": 0.0, "mean_absolute_difference_in_changes_between_members_as_percent_of_their_mean_size": 2.6}, "PBEsol against r²SCAN": {"on_each_member's_sign": {"agree": 2, "disagree": 0}, "on_each_pair's_order": {"agree": 1, "disagree": 0}, "mean_difference": -0.045, "mean_absolute_difference_as_percent_of_the_mean_size": 0.0, "mean_absolute_difference_in_changes_between_members_as_percent_of_their_mean_size": 2.6}}}, {"quantity": "shift from the substrate's own line, of a surface atom that the species has changed, in eV", "methods_and_checks": ["Plane-wave PAW DFT in VASP 6.6.1, as the difference of total energies with and without a core hole, corrected on a surface for the hole's periodic images. Each functional takes the same structure, which r²SCAN+rVV10 in our DFT code relaxed, mostly from a learned potential's proposal. Each element's binding energies are tied to one measured line, so the functionals' agreement on their size shows little, and it's their changes between members that test them. The runs have a frozen core, and on our test molecules r²SCAN's 2p shifts of Al, Si, P and S were on average 6 to 7% larger than all-electron PySCF's, by up to 0.6 eV, and some metals' were off by as large a share or more. A small shift whose initial- and final-state parts nearly cancel can be off by a larger one. A member with unlike atoms of an element gives the sort that its note names. Unless the quantity names an element, that atom can be of another element from one member to the next, as the one that binds comes first. Outside metals each face has its own zero, its vacuum level, so a change of binding energy between faces includes that of their potentials, and spectra wouldn't show it as it stands. Members can differ in their site and coverage, and their own records have the known errors."], "members": [{"member": "SiF4", "note": "2p3/2 of surface Si bonded to 3 O, and to F of the species; its sort is unchecked against measurements", "r²SCAN": 0.57, "HSE06": 0.59, "PBEsol": 0.55}, {"member": "HfF4", "note": "2p3/2 of surface Si bonded to 3 O, and to F of the species; the mean of 1 at -0.09 and 1 at 0.64 in r²SCAN; its sort is unchecked against measurements", "r²SCAN": 0.27, "HSE06": 0.3, "PBEsol": 0.26}], "agreement": {"margin": 0.1, "all methods": {"on_each_member's_sign": {"agree": 2, "disagree": 0}, "on_each_pair's_order": {"agree": 1, "disagree": 0}}, "HSE06 against r²SCAN": {"on_each_member's_sign": {"agree": 2, "disagree": 0}, "on_each_pair's_order": {"agree": 1, "disagree": 0}, "mean_difference": 0.025, "mean_absolute_difference_as_percent_of_the_mean_size": 6.0, "mean_absolute_difference_in_changes_between_members_as_percent_of_their_mean_size": 3.3}, "PBEsol against r²SCAN": {"on_each_member's_sign": {"agree": 2, "disagree": 0}, "on_each_pair's_order": {"agree": 1, "disagree": 0}, "mean_difference": -0.015, "mean_absolute_difference_as_percent_of_the_mean_size": 3.6, "mean_absolute_difference_in_changes_between_members_as_percent_of_their_mean_size": 3.3}}}]}